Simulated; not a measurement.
{"formula": "Tb7PtI12", "space_group": "R-3", "property": "refractive index and optical absorption", "method": {"name": "r²SCAN+rVV10 by independent particles, moved to HSE06's gap, without excitons, local fields, phonons or spin–orbit coupling", "program": "our DFT code", "known_error": "We have no test on magnets or with 4f electrons held in the core, and in our tests on 54 other crystals with direct gaps over 1.2 eV, it missed the refractive index measured below the gap by 3% on average."}, "notes": ["The onsets share the error of HSE06's gap. We have no test on such magnets, and in our tests on 44 magnetic insulators of 3d metals HSE06 missed the measured gap by 0.7 eV on average.", "The remaining notes are on the crystal's structure and ground state.", "Tb is calculated as trivalent, with its 4f electrons held in the core, so their moment and levels are left out. Its PAW file is pslibrary's, regenerated with an added f projector that was set by agreement with VASP.", "The ground state's values with spin–orbit coupling are our DFT code's without it, plus the changes that VASP finds in r²SCAN, since our DFT code can't add it with our PAW files that hold 4f electrons in the core.", "r²SCAN+rVV10 can choose the wrong magnetic order, or give one to a crystal that really has none."], "caution": "Some of these results are doubtful; see the notes after them.", "structure": {"cell": {"a": 15.505, "c": 10.515}, "sites": [["Tb", "3a", 0, 0, 0], ["Tb", "18f", 0.0448, 0.1601, 0.3507], ["Pt", "3b", 0, 0, 0.5], ["I", "18f", 0.0187, 0.5869, 0.162], ["I", "18f", 0.0525, 0.1866, 0.8417]], "relaxed_in": "r²SCAN+rVV10", "starting_structure": "a calculated one from the Materials Project"}, "values": {"refractive_index_at_long_wavelengths": 3.04, "electronic_permittivity": 9.22, "refractive_index_at_589_nm": 2.18, "refractive_index_at_589_nm_by_polarisation": {"across c": 2.23, "along c": 2.18}, "birefringence_at_long_wavelengths": 0.443, "birefringence_at_589_nm": 0.054, "abbe_number": null, "onset_of_direct_absorption_at_1_per_μm_eV": 0.6, "onset_above_band_gap_eV": 0.15, "onset_of_direct_absorption_at_10_per_μm_eV": 1.15, "direct_absorption_at_589_nm_per_μm": 17, "efficiency_of_an_ideal_solar_cell_0.5_μm_thick_by_direct_absorption_percent": 11.5}, "ground_state": {"method": "r²SCAN+rVV10", "program": "our DFT code", "energy_above_hull_meV_per_atom": 6, "magnetic_order_without_4f_moments": "antiferromagnetic"}, "notes_on_the_results": {"notes": ["Every transition is moved up by 0.27 eV, which makes the least direct gap 0.57 eV, as in HSE06. The band gap in HSE06 is 0.45 eV, and without phonons nothing is absorbed between the two.", "The transition across r²SCAN+rVV10's least direct gap is forbidden or nearly so: its Kane energy 2|p|²/m is under 0.01 eV. The first transition at that point whose mean Kane energy is 1 eV or more lies 2.62 eV higher.", "The polarisations' onsets lie close together: their spread, from where one reaches 1 per μm to where all do, is 0.04 eV.", "Up to 8 eV, the mean ε₂, smoothed by 0.1 eV, has 6 peaks, of which the lowest in energy and the most prominent are 4.3 at 0.7 eV, 7.9 at 1.2 eV, 3.7 at 2.0 eV and 8.3 at 6.1 eV.", "Light of 589 nm lies above the direct gap, so the index there is the real part of a complex one, which we haven't tested and which can change fast with the wavelength. The mean index doesn't rise from 656 nm to 486, where it is 2.62 and 2.38, so it has no Abbe number.", "Sunlight (AM1.5G) offers 66.8 mA/cm² above the band gap of 0.45 eV, of which a film 500 nm thick on a mirror, with no reflection at its front, absorbs 62.7 by direct transitions. With only the radiative loss of a perfect absorber with that gap, a film's efficiency would be 11.5%.", "In a magnet one shift for all transitions is crude, and those within an ion's own shell, which colour many such crystals, are missing. If p, d or f levels of Pt and I form a band edge, spin–orbit coupling mixes them, which can brighten a weak or forbidden transition, though not one that parity forbids. The 4f electrons of Tb are held in the core, so every transition from or to them is missing, and the real crystal can absorb light below these onsets.", "The order of its spins splits polarisations that the given structure makes alike, so the spread of the onsets is unsure, and the birefringence may owe something to that order.", "Where absorption is strong near so narrow a direct gap, a small error in that gap changes the index greatly, even at long wavelengths. So the index, the permittivity and any birefringence may be far off.", "The remaining notes are on the crystal's structure and ground state.", "The spins lie 9.6 Å or more apart and hardly couple, so they would be paramagnetic at all but the lowest temperatures.", "The ground state's band edges weren't searched for again with spin–orbit coupling, so its gap with that may be too wide.", "In r²SCAN+rVV10, a gap as narrow as this crystal's is often half the real one, or less."]}, "run_times": {"this_property": ["Our DFT code, HSE06 single point with band energies, 2 runs (40 atoms, 4 k-points, spin-polarised): 88 min (bands at 3 k-points) and 3.9 h (bands at 8 k-points) on 32 vCPUs (AMD EPYC).", "Our DFT code, PBEsol+U single point (40 atoms, 4 k-points, spin-polarised): 28 s on 16 vCPUs (AMD EPYC).", "Our DFT code, HSE06 single point (40 atoms, 4 k-points, spin-polarised): 21 min on 32 vCPUs (AMD EPYC).", "Our DFT code, r²SCAN+rVV10 single point with independent-particle optics (40 atoms, 32 k-points, 624 bands, k·p interpolation between the k-points, spin-polarised): 12 min on 16 vCPUs (AMD EPYC).", "Our DFT code, r²SCAN+rVV10 single point with independent-particle optics (40 atoms, 32 k-points, 1 k-point for the optics, 134 empty bands, spin-polarised): 6.7 min on 16 vCPUs (AMD EPYC).", "Together these used 188 vCPU-hours."]}}